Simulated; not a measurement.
{"formula": "ZnPdF4", "space_group": "C2/c", "property": "magnetic ordering temperature, exchange couplings and magnons", "method": {"name": "r²SCAN fit to collinear orders' energies, with a classical Monte Carlo", "program": "The DFT code and UppASD 6.0.2", "known_error": "On insulators in our tests, it came within a quarter of the measured ordering temperature for 8 of 17, and was mostly too high."}, "notes": ["These values belong to the calculated collinear order, which may well not be the real one, and another order would have others.", "The couplings are from the energies of collinear orders, with the relaxed crystal held. 19 runs were made, in cells of up to 24 atoms. The k-meshes have 32 to 75 points.", "The model leaves out anisotropy, which can hold a collinear order against a small gain.", "The Curie–Weiss temperature is much rougher than an ordering temperature, and can have the wrong sign where couplings compete.", "A coupling's neighbours are the number of such pairs that an atom of its first site has, on average.", "With the same couplings, quantum spins S would have mean-field and Curie–Weiss temperatures (S + 1)/S times as large as these classical ones.", "The remaining notes are on the crystal's structure and ground state.", "r²SCAN can choose the wrong magnetic order, or give one to a crystal that really has none."], "caution": "Some of these results are doubtful; see the notes after them.", "structure": {"cell": {"a": 7.239, "b": 11.206, "c": 5.056, "beta": 133.74}, "sites": [["Zn", "4e", 0, 0.0808, 0.25], ["Pd", "4e", 0, 0.6654, 0.25], ["F", "8f", 0.1734, 0.1988, 0.1823], ["F", "8f", 0.2367, 0.0431, 0.7838]], "relaxed_in": "r²SCAN", "starting_structure": "a calculated one from the Alexandria database"}, "values": {"neel_temperature_K": null, "mean_field_temperature_K": null, "curie_weiss_temperature_K": 9.0, "model_keeps_the_order": false, "magnon_bandwidth_meV": null, "mean_spins_with_what_they_induce_μB": {"Pd": 2.0}, "chief_couplings": [{"pair": "Pd–Pd", "distance_Å": 3.23, "neighbours": 2, "spins": "parallel", "J_meV": 2.89}, {"pair": "Pd–Pd", "distance_Å": 4.49, "neighbours": 2, "spins": "opposed", "J_meV": 0.1}, {"pair": "Pd–Pd", "distance_Å": 5.06, "neighbours": 2, "spins": "parallel", "J_meV": 0.06}, {"pair": "Pd–Pd", "distance_Å": 5.23, "neighbours": 2, "spins": "parallel", "J_meV": 0.02}, {"pair": "Pd–Pd", "distance_Å": 5.98, "neighbours": 2, "spins": "parallel", "J_meV": -0.29}, {"pair": "Pd–Pd", "distance_Å": 6.67, "neighbours": 4, "spins": "opposed", "J_meV": -0.01}, {"pair": "Pd–Pd", "distance_Å": 6.69, "neighbours": 4, "spins": "opposed", "J_meV": -0.17}, {"pair": "Pd–Pd", "distance_Å": 6.87, "neighbours": 2, "spins": "opposed", "J_meV": -0.97}, {"pair": "Pd–Pd", "distance_Å": 7.24, "neighbours": 2, "spins": "parallel", "J_meV": -0.29}]}, "ground_state": {"method": "r²SCAN", "program": "dft", "energy_above_hull_meV_per_atom": 65, "magnetic_order": "antiferromagnetic"}, "notes_on_the_results": {"notes": ["They are fitted to E = −Σ J e·e over pairs of unit vectors, so a positive J favours parallel spins. There are 9 couplings, out to 7.2 Å, which take in those of longer bonds. The fit has no separate term for 2 bonds within that reach, the shortest at 6.02 Å, so their couplings are either missing or taken in by others. The fit misses the energies by 0.01 meV per spin, where those energies span 7.0 meV per spin.", "All of one atom's couplings add up to: Pd +7.25 meV. In such a sum each counts as positive where it favours this order. In the model, parallel spins lie 2.5 meV per spin above this order, with the structure held.", "Cooled in UppASD, the model ends in a spiral or canted state, 0.19 meV per spin below this order. That gain is 4.9% of the cooled state's energy. In that state the Pd–Pd pairs at 5.98 Å that are parallel in this order have a mean cosine of −0.40, and the Pd–Pd pairs at 7.24 Å that are parallel in this order have a mean cosine of −0.29.", "In a classical Monte Carlo (UppASD) the cooled state orders at 14 K, against 29 K in mean field. Since that state isn't the collinear order that was calculated, neither of its temperatures is given as a value.", "The remaining notes are on the crystal's structure and ground state.", "Without a U, the gap in r²SCAN of a compound with moments on an open d shell can be several times too narrow."]}, "run_times": {"this_property": ["r²SCAN single point, 10 runs (spin-polarised): from 20 s (12 atoms, 75 k-points) to 1.8 min (24 atoms, 32 k-points) on 4 vCPUs (Intel Xeon), summing to 7.3 min.", "r²SCAN single point, 9 runs (24 atoms, spin-polarised): from 10 s to 51 s (both of those: 40 k-points) on 16 vCPUs (Intel Xeon), summing to 2.9 min.", "UppASD, classical Heisenberg Monte Carlo temperature scan with the model's ground state (4 spins and 44 couplings per cell, supercells of some thousands of spins): 61 s on 16 vCPUs (AMD EPYC).", "Together these used 91 vCPU-minutes."]}}